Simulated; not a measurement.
{"material": "monolayer ZrS₂ on TaC(100)", "family": "contacts to monolayer semiconductors", "design": {"channel": "ZrS2", "contact": "TaC", "face": null}, "system": "monolayer ZrS₂ on TaC(100)", "channel": "ZrS₂", "contact": "TaC", "contact_structure": "rock salt", "contact_face": "(100)", "method": "One unstrained sheet on a slab of the contact, relaxed in r²SCAN+rVV10 by our DFT code, with 0.1 eV of Gaussian smearing, from a structure that the learned potential PET-MAD had chosen and relaxed. The Fermi level and the electrostatic potential are from r²SCAN+rVV10 single points in our DFT code. The work of separation is from r²SCAN+rVV10 single points on the whole and its two parts, in our DFT code. The free sheet's HSE06 band edges, from our DFT code, with corrections for spin–orbit coupling and the k-mesh from r²SCAN+rVV10 in VASP 6.6.1 (our patched build), are placed by the electrostatic potential at the sheet's innermost atoms. The values are the cells' weighted mean. The sheet can shift the work function even of this contact's underside, so that is taken from a single point on each bare slab, with the contact's atoms left in place, in r²SCAN+rVV10 in our DFT code. The change in the vacuum level is counted from that bare underside too, so it includes any change that the sheet makes by moving the contact's top atoms.", "check_against_measurements": {"summary": "Against published spectra of 18 monolayers on clean conductors (such as those of Bruix et al.), hole barriers were 0.20 eV off (root mean square, and 0.64 at worst), and the change from one channel to another 0.13 eV off, while three monolayer transistors' electron barriers (Xing et al. and Liu et al.) were 0.16 to 0.63 eV under the calculated ones. The change from one contact to another is much less sure: in those spectra it was 0.23 eV off, no better than predicting no change (0.20), and in devices, mostly of thicker flakes that were calculated as one sheet, it was 0.34 eV off against 0.42, a gain that rests on one laboratory's series, with only 5 of 14 large calculated changes measured at half their size or more. One more measured contact gave no result, as its relaxation didn't settle. A later comparison, with one spectrum each of MoSSe, WSSe, PtTe₂, phosphorene, arsenene and PbI₂ (such as that of Sakano et al.), was worse: their hole barriers were 0.38 eV off (0.73 for phosphorene), and a change of channel 0.41 eV, against 0.73 for predicting none. Beyond those, only the dichalcogenides of Mo and W, PtSe₂, InSe and GaSe were compared. The other properties, the metallic compounds and most of the other contacts weren't.", "properties": {"electron barrier": {"bar": "missed, with an error of 0.23 eV in a change of contact in spectra, against 0.20 for predicting no change, though it met the bar in devices and, over all the spectra, for a change of channel", "least_change_taken_as_resolved": "0.45 eV"}, "hole barrier": {"bar": "missed, with an error of 0.23 eV in a change of contact in spectra, against 0.20 for predicting no change, though it met the bar in devices and, over all the spectra, for a change of channel", "least_change_taken_as_resolved": "0.45 eV"}}, "failed": {"a barrier's change between two contacts, against spectra": "an error in a change of 0.23 eV, against a bar of 0.40 and 0.20 for predicting no change, though it beat that against devices"}}, "limits": "This is an ideal, clean and static contact to an undoped sheet, unlike a metal that is evaporated straight onto one. The free sheet's edges are moved rigidly, which leaves out the contact's screening of the gap and the mixing of their states. Barriers read from transistors can be far lower. Only pure Fe, Co and Ni have spin, and no charge density wave is looked for, though a contact's free top layer can relax into one. A thin slab's work function and the change in its vacuum level swing with its thickness, and the sheet can settle differently on each slab. Here the two slabs' changes are 0.07 eV apart (1.9% of the work function).", "caution": "Some of these results are doubtful; see the notes after them.", "definitions": "The electron barrier is the sheet's conduction edge less the Fermi level, and the hole barrier the Fermi level less its valence edge. The spacing is between the two facing planes of atoms. The work of separation parts the two without letting either relax.", "free_sheet": {"structure": "1T", "lattice_A": [3.678, 3.678], "ionisation_energy_eV": 7.059, "electron_affinity_eV": 5.073}, "values": {"electron_barrier_eV": 0.311, "hole_barrier_eV": 1.675, "work_function_of_slab_underside_eV": 3.568, "vacuum_level_change_on_adding_sheet_eV": 1.633, "rigid_work_of_separation_J_per_m2": 1.258, "spacing_between_outer_planes_A": 2.672}, "cells": [{"contact_thickness": "4 planes", "contact_strains": [0.0114, -0.0268], "area_A2": 58.58, "weight": 0.5, "values": {"electron_barrier_eV": 0.307, "hole_barrier_eV": 1.679, "work_function_of_slab_underside_eV": 3.528, "vacuum_level_change_on_adding_sheet_eV": 1.667, "rigid_work_of_separation_J_per_m2": 1.271, "spacing_between_outer_planes_A": 2.675}, "largest_force_eV_per_A": 0.029, "structure_from_learned_potential": {"cell_A": [[-0.0, 6.371, 0.0], [-9.195, -3.185, 0.0], [0.0, 0.0, 26.452]], "symbols": ["Zr", "S", "S", "Zr", "S", "S", "Zr", "S", "S", "Zr", "S", "S", "Zr", "S", "S", "Ta", "Ta", "Ta", "Ta", "Ta", "Ta", "C", "C", "C", "C", "C", "C", "Ta", "Ta", "Ta", "Ta", "Ta", "Ta", "C", "C", "C", "C", "C", "C", "Ta", "Ta", "Ta", "Ta", "Ta", "Ta", "C", "C", "C", "C", "C", "C", "Ta", "Ta", "Ta", "Ta", "Ta", "Ta", "C", "C", "C", "C", "C", "C"], "positions_A": [[-7.374, 5.318, 18.043], [-7.394, 7.463, 19.44], [-5.602, 6.384, 16.502], [-3.698, 5.316, 18.02], [-3.714, 7.441, 19.451], [-1.924, 6.397, 16.523], [-5.543, 8.502, 18.017], [-5.528, 10.626, 19.452], [-3.638, 9.572, 16.499], [-0.022, 5.325, 17.977], [-0.026, 7.427, 19.438], [1.872, 6.4, 16.53], [-1.869, 8.503, 18.038], [-1.846, 10.646, 19.438], [-0.02, 9.555, 16.491], [0.002, -0.001, 13.656], [-3.027, 0.001, 13.684], [-6.097, 0.002, 13.725], [-0.001, 3.188, 13.731], [-3.098, 3.187, 13.723], [-6.164, 3.186, 13.68], [-7.665, -1.588, 13.82], [-1.53, 1.598, 13.82], [-4.595, 1.591, 13.834], [-7.662, 1.588, 13.829], [-1.533, 4.773, 13.828], [-4.6, 4.778, 13.833], [-7.663, 1.593, 11.502], [-1.533, 4.778, 11.502], [-4.598, 4.778, 11.502], [-7.663, -1.593, 11.502], [-1.533, 1.593, 11.502], [-4.598, 1.593, 11.502], [-6.13, 3.185, 11.601], [0.0, 0.0, 11.601], [-3.065, 0.0, 11.601], [-6.13, 0.0, 11.601], [0.0, 3.185, 11.601], [-3.065, 3.185, 11.601], [-6.13, 0.0, 9.392], [0.0, 3.185, 9.392], [-3.065, 3.185, 9.392], [-6.13, 3.185, 9.392], [0.0, 0.0, 9.392], [-3.065, 0.0, 9.392], [-4.598, 1.593, 9.27], [-7.663, 1.593, 9.27], [-1.533, 4.778, 9.27], [-4.598, -1.593, 9.27], [-7.663, -1.593, 9.27], [-1.533, 1.593, 9.27], [-4.598, -1.593, 7.22], [-7.663, -1.593, 7.22], [-1.533, 1.593, 7.22], [-4.598, 1.593, 7.22], [-7.663, 1.593, 7.22], [-1.533, 4.778, 7.22], [-3.065, 0.0, 7.0], [-6.13, 0.0, 7.0], [0.0, 3.185, 7.0], [-3.065, 3.185, 7.0], [-6.13, 3.185, 7.0], [0.0, 0.0, 7.0]]}, "structure_after_dft": {"cell_A": [[-0.0, 6.371, 0.0], [-9.195, -3.185, 0.0], [0.0, 0.0, 26.452]], "symbols": ["Zr", "S", "S", "Zr", "S", "S", "Zr", "S", "S", "Zr", "S", "S", "Zr", "S", "S", "Ta", "Ta", "Ta", "Ta", "Ta", "Ta", "C", "C", "C", "C", "C", "C", "Ta", "Ta", "Ta", "Ta", "Ta", "Ta", "C", "C", "C", "C", "C", "C", "Ta", "Ta", "Ta", "Ta", "Ta", "Ta", "C", "C", "C", "C", "C", "C", "Ta", "Ta", "Ta", "Ta", "Ta", "Ta", "C", "C", "C", "C", "C", "C"], "positions_A": [[-7.372, 5.298, 18.0], [-7.397, 7.448, 19.366], [-5.606, 6.357, 16.436], [-3.694, 5.294, 17.958], [-3.712, 7.414, 19.39], [-1.927, 6.388, 16.439], [-5.536, 8.481, 17.953], [-5.528, 10.598, 19.391], [-3.623, 9.546, 16.437], [-0.016, 5.309, 17.885], [-0.022, 7.387, 19.381], [1.887, 6.389, 16.439], [-1.858, 8.484, 18.0], [-1.84, 10.632, 19.366], [-0.016, 9.518, 16.431], [0.001, -0.001, 13.679], [-3.035, 0.002, 13.716], [-6.108, 0.003, 13.752], [-0.0, 3.186, 13.757], [-3.088, 3.189, 13.751], [-6.159, 3.188, 13.713], [-7.664, -1.583, 13.789], [-1.53, 1.602, 13.79], [-4.598, 1.593, 13.798], [-7.664, 1.584, 13.795], [-1.531, 4.77, 13.795], [-4.597, 4.779, 13.798], [-7.663, 1.593, 11.526], [-1.533, 4.778, 11.526], [-4.598, 4.778, 11.526], [-7.663, -1.593, 11.526], [-1.533, 1.593, 11.526], [-4.598, 1.593, 11.526], [-6.13, 3.185, 11.627], [0.0, 0.0, 11.627], [-3.065, 0.0, 11.627], [-6.13, 0.0, 11.627], [0.0, 3.185, 11.627], [-3.065, 3.185, 11.627], [-6.13, 0.0, 9.425], [0.0, 3.185, 9.425], [-3.065, 3.185, 9.425], [-6.13, 3.185, 9.425], [0.0, 0.0, 9.425], [-3.065, 0.0, 9.425], [-4.598, 1.593, 9.289], [-7.663, 1.593, 9.289], [-1.533, 4.778, 9.289], [-4.598, -1.593, 9.289], [-7.663, -1.593, 9.289], [-1.533, 1.593, 9.289], [-4.598, -1.593, 7.244], [-7.663, -1.593, 7.244], [-1.533, 1.593, 7.244], [-4.598, 1.593, 7.244], [-7.663, 1.593, 7.244], [-1.533, 4.778, 7.244], [-3.065, 0.0, 7.053], [-6.13, 0.0, 7.053], [0.0, 3.185, 7.053], [-3.065, 3.185, 7.053], [-6.13, 3.185, 7.053], [0.0, 0.0, 7.053]]}}, {"contact_thickness": "5 planes", "contact_strains": [0.0114, -0.0268], "area_A2": 58.58, "weight": 0.5, "values": {"electron_barrier_eV": 0.315, "hole_barrier_eV": 1.671, "work_function_of_slab_underside_eV": 3.608, "vacuum_level_change_on_adding_sheet_eV": 1.6, "rigid_work_of_separation_J_per_m2": 1.244, "spacing_between_outer_planes_A": 2.67}, "largest_force_eV_per_A": 0.004, "structure_from_learned_potential": {"cell_A": [[-0.0, 6.371, 0.0], [-9.195, -3.185, 0.0], [0.0, 0.0, 28.687]], "symbols": ["Zr", "S", "S", "Zr", "S", "S", "Zr", "S", "S", "Zr", "S", "S", "Zr", "S", "S", "Ta", "Ta", "Ta", "Ta", "Ta", "Ta", "C", "C", "C", "C", "C", "C", "Ta", "Ta", "Ta", "Ta", "Ta", "Ta", "C", "C", "C", "C", "C", "C", "Ta", "Ta", "Ta", "Ta", "Ta", "Ta", "C", "C", "C", "C", "C", "C", "Ta", "Ta", "Ta", "Ta", "Ta", "Ta", "C", "C", "C", "C", "C", "C", "Ta", "Ta", "Ta", "Ta", "Ta", "Ta", "C", "C", "C", "C", "C", "C"], "positions_A": [[-7.662, 5.321, 20.292], [-7.661, 7.469, 21.684], [-5.86, 6.377, 18.737], [-3.977, 5.319, 20.266], [-3.998, 7.453, 21.682], [-2.216, 6.395, 18.741], [-5.825, 8.51, 20.237], [-5.809, 10.622, 21.687], [-3.911, 9.581, 18.739], [-0.302, 5.325, 20.238], [-0.32, 7.436, 21.687], [1.534, 6.403, 18.799], [-2.151, 8.504, 20.265], [-2.131, 10.638, 21.682], [-0.268, 9.563, 18.737], [0.021, -0.002, 15.894], [-3.022, 0.001, 15.945], [-6.11, 0.002, 15.973], [-0.018, 3.188, 15.973], [-3.106, 3.186, 15.945], [-6.149, 3.184, 15.894], [-7.663, -1.589, 16.065], [-1.53, 1.597, 16.069], [-4.595, 1.586, 16.075], [-7.663, 1.588, 16.076], [-1.535, 4.772, 16.075], [-4.6, 4.782, 16.069], [-7.663, 1.593, 13.759], [-1.533, 4.778, 13.759], [-4.598, 4.778, 13.759], [-7.663, -1.593, 13.759], [-1.533, 1.593, 13.759], [-4.598, 1.593, 13.759], [-6.13, 3.185, 13.821], [0.0, 0.0, 13.821], [-3.065, 0.0, 13.821], [-6.13, 0.0, 13.821], [0.0, 3.185, 13.821], [-3.065, 3.185, 13.821], [-6.13, 0.0, 11.563], [0.0, 3.185, 11.563], [-3.065, 3.185, 11.563], [-6.13, 3.185, 11.563], [0.0, 0.0, 11.563], [-3.065, 0.0, 11.563], [-4.598, 1.593, 11.555], [-7.663, 1.593, 11.555], [-1.533, 4.778, 11.555], [-4.598, -1.593, 11.555], [-7.663, -1.593, 11.555], [-1.533, 1.593, 11.555], [-4.598, -1.593, 9.376], [-7.663, -1.593, 9.376], [-1.533, 1.593, 9.376], [-4.598, 1.593, 9.376], [-7.663, 1.593, 9.376], [-1.533, 4.778, 9.376], [-3.065, 0.0, 9.294], [-6.13, 0.0, 9.294], [0.0, 3.185, 9.294], [-3.065, 3.185, 9.294], [-6.13, 3.185, 9.294], [0.0, 0.0, 9.294], [-3.065, 3.185, 7.226], [-6.13, 3.185, 7.226], [0.0, 0.0, 7.226], [-3.065, 0.0, 7.226], [-6.13, 0.0, 7.226], [0.0, 3.185, 7.226], [-1.533, 4.778, 7.0], [-4.598, -1.593, 7.0], [-7.663, -1.593, 7.0], [-1.533, 1.593, 7.0], [-4.598, 1.593, 7.0], [-7.663, 1.593, 7.0]]}, "structure_after_dft": {"cell_A": [[-0.0, 6.371, 0.0], [-9.195, -3.185, 0.0], [0.0, 0.0, 28.687]], "symbols": ["Zr", "S", "S", "Zr", "S", "S", "Zr", "S", "S", "Zr", "S", "S", "Zr", "S", "S", "Ta", "Ta", "Ta", "Ta", "Ta", "Ta", "C", "C", "C", "C", "C", "C", "Ta", "Ta", "Ta", "Ta", "Ta", "Ta", "C", "C", "C", "C", "C", "C", "Ta", "Ta", "Ta", "Ta", "Ta", "Ta", "C", "C", "C", "C", "C", "C", "Ta", "Ta", "Ta", "Ta", "Ta", "Ta", "C", "C", "C", "C", "C", "C", "Ta", "Ta", "Ta", "Ta", "Ta", "Ta", "C", "C", "C", "C", "C", "C"], "positions_A": [[-7.659, 5.296, 20.259], [-7.658, 7.447, 21.619], [-5.862, 6.338, 18.696], [-3.978, 5.291, 20.236], [-4.002, 7.428, 21.632], [-2.234, 6.373, 18.695], [-5.823, 8.484, 20.165], [-5.813, 10.576, 21.642], [-3.888, 9.556, 18.695], [-0.298, 5.298, 20.164], [-0.309, 7.39, 21.641], [1.538, 6.39, 18.704], [-2.142, 8.478, 20.237], [-2.12, 10.614, 21.632], [-0.261, 9.523, 18.696], [0.019, -0.001, 15.947], [-3.034, 0.003, 15.998], [-6.118, 0.0, 16.018], [-0.012, 3.185, 16.018], [-3.097, 3.188, 15.999], [-6.15, 3.185, 15.948], [-7.663, -1.581, 16.062], [-1.53, 1.597, 16.067], [-4.599, 1.588, 16.07], [-7.663, 1.582, 16.065], [-1.531, 4.773, 16.071], [-4.6, 4.782, 16.068], [-7.663, 1.593, 13.829], [-1.533, 4.778, 13.829], [-4.598, 4.778, 13.829], [-7.663, -1.593, 13.829], [-1.533, 1.593, 13.829], [-4.598, 1.593, 13.829], [-6.13, 3.185, 13.824], [0.0, 0.0, 13.824], [-3.065, 0.0, 13.824], [-6.13, 0.0, 13.824], [0.0, 3.185, 13.824], [-3.065, 3.185, 13.824], [-6.13, 0.0, 11.585], [0.0, 3.185, 11.585], [-3.065, 3.185, 11.585], [-6.13, 3.185, 11.585], [0.0, 0.0, 11.585], [-3.065, 0.0, 11.585], [-4.598, 1.593, 11.592], [-7.663, 1.593, 11.592], [-1.533, 4.778, 11.592], [-4.598, -1.593, 11.592], [-7.663, -1.593, 11.592], [-1.533, 1.593, 11.592], [-4.598, -1.593, 9.375], [-7.663, -1.593, 9.375], [-1.533, 1.593, 9.375], [-4.598, 1.593, 9.375], [-7.663, 1.593, 9.375], [-1.533, 4.778, 9.375], [-3.065, 0.0, 9.35], [-6.13, 0.0, 9.35], [0.0, 3.185, 9.35], [-3.065, 3.185, 9.35], [-6.13, 3.185, 9.35], [0.0, 0.0, 9.35], [-3.065, 3.185, 7.253], [-6.13, 3.185, 7.253], [0.0, 0.0, 7.253], [-3.065, 0.0, 7.253], [-6.13, 0.0, 7.253], [0.0, 3.185, 7.253], [-1.533, 4.778, 7.056], [-4.598, -1.593, 7.056], [-7.663, -1.593, 7.056], [-1.533, 1.593, 7.056], [-4.598, 1.593, 7.056], [-7.663, 1.593, 7.056]]}}], "notes_on_the_results": {"notes": ["the sheet is chemically bound, by over 1 J/m², so mixed states may lie in its gap, and the barriers only say where the free sheet's edges would lie"]}, "run_times": ["starting structure from the learned potential PET-MAD, 2 runs (63 to 75 atoms): 45 to 68 s each on 16 vCPUs (AMD EPYC).", "r²SCAN+rVV10 relaxation in our DFT code, 2 runs (63 to 75 atoms): 234 to 314 s each on 16 vCPUs (AMD EPYC, Intel Xeon).", "r²SCAN+rVV10 single point in our DFT code (63 atoms): 110 s on 16 vCPUs (AMD EPYC).", "r²SCAN+rVV10 single points on the whole and its two parts in our DFT code, 2 runs (63 to 75 atoms): 83 to 176 s each on 16 vCPUs (AMD EPYC).", "r²SCAN+rVV10 single point in our DFT code (75 atoms): 79 s on 60 vCPUs (Intel Xeon).", "single point in r²SCAN+rVV10, in our DFT code (48 atoms): 140 s on 8 vCPUs (AMD EPYC).", "single point in r²SCAN+rVV10, in our DFT code (60 atoms): 89 s on 16 vCPUs (AMD EPYC)."]}